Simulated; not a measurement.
{"formula": "Ag2GaAlO4", "space_group": "I-4", "property": "Raman spectrum", "method": {"name": "harmonic modes at Γ, from force constants, Born charges and Raman tensors by perturbation theory in r²SCAN, with Placzek's formula for a powder's areas at 532 nm and 300 K, off resonance", "program": "The DFT code, with our own scripts for the modes, their symmetries and their areas", "known_error": "In our tests on 40 insulators, half of 110 measured Raman lines were met within 1.4%, and nine in ten within 7%; the line of largest area was the one that is measured strongest in 8 of 10 crystals (whose spectra we took from memory), and no efficiency was set against a measured one."}, "notes": ["Strongest means of largest area. Widths aren't calculated, and a narrow line may stand taller.", "Only a few kinds of bond are examined in naming a mode's motion, so it may also stretch others.", "Stability away from Γ wasn't calculated.", "The remaining notes are on the crystal's structure and ground state.", "r²SCAN puts Cu's and Ag's filled d levels too high, so such a compound's gap is typically 0.8 to 1.5 eV too narrow, and can close."], "caution": "Some of these results are doubtful; see the notes after them.", "values": {"lines_allowed_by_symmetry": 15, "strongest_line_cm-1": 449, "strongest_line_percent_of_area": 66, "strongest_line_efficiency_1e-9_per_cm_per_sr": 260, "total_efficiency_1e-9_per_cm_per_sr": 400, "lines": [{"frequency_cm-1": 54, "symmetry": "B", "area_percent_of_strongest": 4, "kinetic_energy_and_motion": "Ag 98%"}, {"frequency_cm-1": 57, "symmetry": "E", "area_percent_of_strongest": "<1", "kinetic_energy_and_motion": "Ag 88%"}, {"frequency_cm-1": 66, "symmetry": "B", "area_percent_of_strongest": 33, "kinetic_energy_and_motion": "Ag 44%, Ga 26%, O 21%"}, {"frequency_cm-1": 136, "symmetry": "E", "area_percent_of_strongest": 1, "kinetic_energy_and_motion": "Ag 42%, Ga 32%, O 17%"}, {"frequency_cm-1": 234, "symmetry": "E", "area_percent_of_strongest": "<1", "kinetic_energy_and_motion": "O 83%"}, {"frequency_cm-1": 280, "symmetry": "B", "area_percent_of_strongest": "<1", "kinetic_energy_and_motion": "O 64%, Ga 35%"}, {"frequency_cm-1": 309, "symmetry": "E", "area_percent_of_strongest": 2, "kinetic_energy_and_motion": "O 46%, Ga 26%, Al 26%"}, {"frequency_cm-1": 330, "symmetry": "A", "area_percent_of_strongest": 1, "kinetic_energy_and_motion": "O 100%"}, {"frequency_cm-1": 373, "symmetry": "B", "area_percent_of_strongest": "<1", "kinetic_energy_and_motion": "O 63%, Al 33%"}, {"frequency_cm-1": 449, "symmetry": "A", "area_percent_of_strongest": 100, "kinetic_energy_and_motion": "O 100%"}, {"frequency_cm-1": 507, "symmetry": "B", "area_percent_of_strongest": 5, "kinetic_energy_and_motion": "O 60%, Al 26%"}, {"frequency_cm-1": 523, "symmetry": "E", "area_percent_of_strongest": "<1", "kinetic_energy_and_motion": "O 53%, Al 33%"}, {"frequency_cm-1": 762, "symmetry": "B", "area_percent_of_strongest": 1, "kinetic_energy_and_motion": "O 74%, Al 24%; stretches Al–O"}, {"frequency_cm-1": 771, "symmetry": "E", "area_percent_of_strongest": 1, "kinetic_energy_and_motion": "O 74%, Al 24%; stretches Al–O"}, {"frequency_cm-1": 786, "symmetry": "A", "area_percent_of_strongest": "<1", "kinetic_energy_and_motion": "O 100%; stretches Ga–O and Al–O"}], "optical_modes_by_where_symmetry_allows_them": {"Raman": "3A", "Raman and infrared": "6B + 6E"}, "mean_electronic_permittivity": 4.21}, "structure": {"cell": {"a": 5.042, "c": 8.234}, "sites": [["Ag", "2a", 0, 0, 0], ["Ag", "2c", 0, 0.5, 0.25], ["Ga", "2b", 0, 0, 0.5], ["Al", "2d", 0, 0.5, 0.75], ["O", "8g", 0.1529, 0.2563, 0.6285]], "relaxed_in": "r²SCAN", "starting_structure": "a calculated one from the Alexandria database"}, "ground_state": {"method": "r²SCAN", "program": "dft", "energy_above_hull_meV_per_atom": 90, "magnetic_order": "none"}, "notes_on_the_results": {"notes": ["In the vibration at 449 cm⁻¹, with the largest move of an atom taken as 0.1 Å, the first-order changes of length include +0.04 Å for Al–O (1.76 Å long), +0.05 Å for Ga–O (1.84 Å long) and −0.07 Å for Ag–O (2.39 Å long).", "For the three strongest lines, the sites with at least 15% of the kinetic energy are: O (100%) in the A line at 449 cm⁻¹; Ag1 (30%), Ga (26%) and O (21%) in the B line at 66 cm⁻¹; O (60%) and Al (26%) in the B line at 507 cm⁻¹. An element's sites are numbered in the structure's order.", "With a least direct gap of only 1.04 eV in r²SCAN, the Raman strengths are rough, and in our test a gap of 1.2 eV gave ZnO the wrong strongest line. They grow fast as a gap narrows, so any error in the gap shows in them, and a laser of 2.33 eV that is near the real gap, or above it, gives other strengths, by resonance.", "Polar modes are given at their transverse frequencies, with only the Raman area that is scattered within about 15 cm⁻¹ of those. Their longitudinal and oblique waves scatter at other frequencies, up to 826 cm⁻¹, and are left out of the lines, the total and the shares."]}, "run_times": {"this_property": ["r²SCAN DFPT Γ-point phonons, permittivity and Born charges with their ground state (8 atoms, 6×6×6 k-mesh, further k-points of its own for the field's response): 46 s on 16 vCPUs (AMD EPYC).", "r²SCAN DFPT Raman tensors and χ⁽²⁾ with their ground state (8 atoms, 5×5×5 k-mesh, 8×8×8 k-mesh for the density and further k-points of its own for the field's response): 2.5 min on 16 vCPUs (AMD EPYC).", "Together these used 51 vCPU-minutes."]}}